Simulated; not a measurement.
{"formula": "C15H9BrClF4IO3", "space_group": "P-1", "property": "electric field gradients and quadrupole couplings", "method": {"name": "r²SCAN+rVV10", "program": "dft", "known_error": "In our tests on 74 crystals, 83 quadrupole couplings of various elements lay typically 10% from the measured ones, and within 25% four times in five, though small ones can be far off."}, "notes": ["The gradients are for atoms at rest. Vzz is the tensor's principal value of largest size. A coupling is the size of eQVzz/h, for the isotope's tabulated quadrupole moment Q (Stone, IAEA, INDC(NDS)-0833, 2021). A site's number counts its element's sites in the structure's order.", "Spin–orbit coupling is left out, which can move the gradients at and beside I. In our tests it moved some heavy elements' by next to nothing, and Bi's in Bi₂Se₃ by over half.", "Our tests had no ²H. Where water or a CH₃, NH₃ or NH₄ group turns, a measured coupling is an average, and can be far smaller.", "The remaining notes are on the crystal's structure and ground state.", "In a crystal of molecules, the gap in r²SCAN+rVV10 was typically 35 to 45% narrower than by G₀W₀ in our tests."], "caution": "Some of these results are doubtful; see the notes after them.", "values": {"sites": {"C1": {"Vzz_1e21_V_per_m2": 3.04, "asymmetry": 0.33}, "C2": {"Vzz_1e21_V_per_m2": 2.46, "asymmetry": 0.12}, "C3": {"Vzz_1e21_V_per_m2": 3.36, "asymmetry": 0.31}, "C4": {"Vzz_1e21_V_per_m2": 3.69, "asymmetry": 0.12}, "C5": {"Vzz_1e21_V_per_m2": -3.32, "asymmetry": 0.64}, "C6": {"Vzz_1e21_V_per_m2": 3.68, "asymmetry": 0.15}, "C7": {"Vzz_1e21_V_per_m2": 2.51, "asymmetry": 0.24}, "C8": {"Vzz_1e21_V_per_m2": -3.2, "asymmetry": 0.87}, "C9": {"Vzz_1e21_V_per_m2": 1.83, "asymmetry": 0.48}, "C10": {"Vzz_1e21_V_per_m2": 2.62, "asymmetry": 0.18}, "C11": {"Vzz_1e21_V_per_m2": 3.83, "asymmetry": 1.0}, "C12": {"Vzz_1e21_V_per_m2": 3.35, "asymmetry": 0.87}, "C13": {"Vzz_1e21_V_per_m2": 2.48, "asymmetry": 0.17}, "C14": {"Vzz_1e21_V_per_m2": -3.43, "asymmetry": 1.0}, "C15": {"Vzz_1e21_V_per_m2": -3.57, "asymmetry": 0.33}, "H1": {"Vzz_1e21_V_per_m2": 2.8, "asymmetry": 0.07, "isotope": "2H", "quadrupole_coupling_size_MHz": 0.193, "highest_NQR_line_MHz": 0.148}, "H2": {"Vzz_1e21_V_per_m2": 2.89, "asymmetry": 0.07, "isotope": "2H", "quadrupole_coupling_size_MHz": 0.2, "highest_NQR_line_MHz": 0.153}, "H3": {"Vzz_1e21_V_per_m2": 2.87, "asymmetry": 0.04, "isotope": "2H", "quadrupole_coupling_size_MHz": 0.198, "highest_NQR_line_MHz": 0.151}, "H4": {"Vzz_1e21_V_per_m2": 2.91, "asymmetry": 0.08, "isotope": "2H", "quadrupole_coupling_size_MHz": 0.201, "highest_NQR_line_MHz": 0.154}, "H5": {"Vzz_1e21_V_per_m2": 2.81, "asymmetry": 0.03, "isotope": "2H", "quadrupole_coupling_size_MHz": 0.194, "highest_NQR_line_MHz": 0.147}, "H6": {"Vzz_1e21_V_per_m2": 2.87, "asymmetry": 0.03, "isotope": "2H", "quadrupole_coupling_size_MHz": 0.199, "highest_NQR_line_MHz": 0.15}, "H7": {"Vzz_1e21_V_per_m2": 2.93, "asymmetry": 0.06, "isotope": "2H", "quadrupole_coupling_size_MHz": 0.203, "highest_NQR_line_MHz": 0.155}, "H8": {"Vzz_1e21_V_per_m2": 3.01, "asymmetry": 0.11, "isotope": "2H", "quadrupole_coupling_size_MHz": 0.208, "highest_NQR_line_MHz": 0.162}, "H9": {"Vzz_1e21_V_per_m2": 2.87, "asymmetry": 0.06, "isotope": "2H", "quadrupole_coupling_size_MHz": 0.198, "highest_NQR_line_MHz": 0.152}, "O1": {"Vzz_1e21_V_per_m2": 13.2, "asymmetry": 0.31, "isotope": "17O", "quadrupole_coupling_size_MHz": 8.18, "highest_NQR_line_MHz": 2.41}, "O2": {"Vzz_1e21_V_per_m2": 18.1, "asymmetry": 0.76, "isotope": "17O", "quadrupole_coupling_size_MHz": 11.2, "highest_NQR_line_MHz": 3.09}, "O3": {"Vzz_1e21_V_per_m2": -14.3, "asymmetry": 0.06, "isotope": "17O", "quadrupole_coupling_size_MHz": 8.85, "highest_NQR_line_MHz": 2.65}, "I": {"Vzz_1e21_V_per_m2": -124, "asymmetry": 0.34, "isotope": "127I", "quadrupole_coupling_size_MHz": 2070, "highest_NQR_line_MHz": 608}, "Br": {"Vzz_1e21_V_per_m2": 75.2, "asymmetry": 0.08, "isotope": "79Br", "quadrupole_coupling_size_MHz": 561, "highest_NQR_line_MHz": 281}, "Cl": {"Vzz_1e21_V_per_m2": 8.26, "asymmetry": 0.39, "Vzz_axis": "at 88° to the line to its nearest atom, an H", "isotope": "35Cl", "quadrupole_coupling_size_MHz": 16.3, "highest_NQR_line_MHz": 8.37}, "F1": {"Vzz_1e21_V_per_m2": 27.6, "asymmetry": 0.03}, "F2": {"Vzz_1e21_V_per_m2": 27.4, "asymmetry": 0.03}, "F3": {"Vzz_1e21_V_per_m2": 27.7, "asymmetry": 0.04}, "F4": {"Vzz_1e21_V_per_m2": 27.3, "asymmetry": 0.03}}}, "structure": {"cell": {"a": 7.949, "b": 8.244, "c": 13.404, "alpha": 71.66, "beta": 87.46, "gamma": 86.38}, "sites": [["C", "2i", 0.0093, 0.331, 0.3727], ["C", "2i", 0.0482, 0.0737, 0.8622], ["C", "2i", 0.0761, -0.0013, 0.3682], ["C", "2i", 0.0892, 0.9376, 0.6302], ["C", "2i", 0.1069, 0.9036, 0.8916], ["C", "2i", 0.1227, 0.7727, 0.6261], ["C", "2i", 0.1629, 0.2016, 0.8389], ["C", "2i", 0.1734, 0.2656, 0.3695], ["C", "2i", 0.2122, 0.098, 0.3692], ["C", "2i", 0.2777, 0.8576, 0.9007], ["C", "2i", 0.3338, 0.1549, 0.8474], ["C", "2i", 0.3869, 0.0203, 0.3738], ["C", "2i", 0.3926, 0.9852, 0.8786], ["C", "2i", 0.3907, 0.4875, 0.1911], ["C", "2i", 0.4476, 0.416, 0.8479], ["H", "2i", 0.0179, 0.5404, 0.624], ["H", "2i", 0.0857, 0.8928, 0.1438], ["H", "2i", 0.1023, 0.8684, 0.368], ["H", "2i", 0.1181, 0.3343, 0.8141], ["H", "2i", 0.192, 1.0175, 0.6305], ["H", "2i", 0.2514, 0.7236, 0.6217], ["H", "2i", 0.3208, 0.7245, 0.9241], ["H", "2i", 0.508, 0.808, 0.3852], ["H", "2i", 0.527, 0.9535, 0.8844], ["O", "2i", 0.39, 0.8572, 0.3773], ["O", "2i", 0.4596, 0.2746, 0.8179], ["O", "2i", 0.4868, 0.9047, 0.6251], ["I", "2i", 0.3587, 0.4413, 0.3665], ["Br", "2i", 0.0487, 0.2702, 0.083], ["Cl", "2i", 0.2868, 0.3611, 0.5821], ["F", "2i", 0.2562, 0.5805, 0.1419], ["F", "2i", 0.3148, 0.5246, 0.8068], ["F", "2i", 0.4022, 0.3394, 0.1699], ["F", "2i", 0.4295, 0.379, 0.9539]], "relaxed_in": "r²SCAN+rVV10", "starting_structure": "a measured one from the Crystallography Open Database"}, "ground_state": {"method": "r²SCAN+rVV10", "program": "dft", "energy_above_hull_meV_per_atom": 309, "magnetic_order": "none"}, "notes_on_the_results": {"notes": ["By Löwdin's projections, Cl's p orbital along the axis of Vzz holds 1.76 electrons, and the two across it 1.91 each on average. These counts move charge from anions to cations, so they compare only between sites with like neighbours, and to about 0.03 electron. In our tests an imbalance of under 0.2 electron followed the gradient poorly.", "Where the asymmetry is near 1, Vzz's sign and axis say little."]}, "run_times": {"this_property": ["r²SCAN+rVV10 single point with electric field gradients (68 atoms, 60 k-points): 49 s on 16 vCPUs (Intel Xeon).", "r²SCAN+rVV10 single point (68 atoms, 60 k-points): 69 s on 16 vCPUs (Intel Xeon).", "Together these used 31 vCPU-minutes."]}}